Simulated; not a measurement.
{"formula": "CsLi6NbO6", "space_group": "R-3m", "property": "Bader charges", "method": {"name": "r²SCAN, with Bader's analysis of the density", "program": "our DFT code", "known_error": "In our tests on over 100 crystals, our DFT code's and VASP's mean charges of an element differed by 0.01 e in the median, and by about 0.3 e at most, in perchlorates, where our DFT code's match a calculation with all the electrons."}, "notes": ["A Bader charge is not an oxidation state: in a salt it's usually smaller, and in an alloy it also counts how the atoms share the space.", "Our own script averages the atoms' charges, and gives any maximum of the density on a bond between two like atoms of a non-metal or metalloid to those atoms.", "The remaining notes are on the crystal's structure and ground state.", "In a wide-gap oxide of Ti, V, Nb, Ta, Mo or W, the gap in r²SCAN is typically 0 to 15% below the measured edge of absorption, by our tests."], "structure": {"cell": {"a": 8.328, "c": 7.351}, "sites": [["Cs", "3a", 0, 0, 0], ["Li", "18g", 0.3414, 0, 0.5], ["Nb", "3b", 0, 0, 0.5], ["O", "18h", 0.1177, 0.8823, 0.6499]], "relaxed_in": "r²SCAN", "starting_structure": "a calculated one, made by putting other elements into a structure from the Materials Project or the Crystallography Open Database and relaxing it with the learned potential PET-OMat"}, "values": {"mean_charges_e": {"Cs": 0.74, "Li": 0.88, "Nb": 2.85, "O": -1.48}, "mean_basin_volumes_Å3": {"Cs": 26.8, "Li": 2.9, "Nb": 9.1, "O": 15.6}}, "ground_state": {"method": "r²SCAN", "program": "our DFT code", "energy_above_hull_meV_per_atom": 24, "magnetic_order": "none"}, "run_times": {"this_property": ["Our DFT code, r²SCAN single point with Bader charges (14 atoms, 7×7×7 k-mesh): 15 s on 4 vCPUs (Intel Xeon)."]}}